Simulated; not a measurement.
{"formula": "CaVF4", "space_group": "I4_1md", "property": "band gap and magnetic moments under pressure", "method": {"name": "r²SCAN+U (U = 1 eV on V), from cells of slightly less and more volume with the shape and atoms relaxed, at 0 K", "program": "dft", "known_error": "In our tests of r²SCAN on nine mostly stiff crystals without moments, the gap's dE/d ln V was on average 1.0 eV from the measured one and its dE/dP 7 meV per GPa, though a soft crystal's error per GPa can be many times that, and those tests say nothing of a magnet's slopes."}, "notes": ["The remaining notes are on the crystal's structure and ground state.", "In our tests on five chlorides and bromides, the gap in r²SCAN with a U was up to 1.5 eV too narrow. We have tested no fluoride, whose gap may be several eV too narrow.", "r²SCAN+U can choose the wrong magnetic order, or give one to a crystal that really has none."], "caution": "Some of these results are doubtful; see the notes after them.", "values": {"gap_slope_with_pressure_meV_per_GPa": -6.6, "gap_slope_with_log_volume_eV": 0.57, "least_direct_gap_slope_with_log_volume_eV": 0.54, "log_moment_slope_with_log_volume": 0.02, "hydrostatic_bulk_modulus_GPa": 85.7}, "structure": {"cell": {"a": 7.058, "c": 6.789}, "sites": [["Ca", "4a", 0, 0, 0], ["V", "4a", 0, 0, 0.4988], ["F", "8b", 0, 0.1893, 0.2655], ["F", "8b", 0, 0.1988, 0.736]], "relaxed_in": "r²SCAN+U (U = 1 eV on V)", "starting_structure": "a calculated one from the Alexandria database"}, "ground_state": {"method": "r²SCAN+U", "program": "dft", "energy_above_hull_meV_per_atom": 55, "band_gap_eV": 2.39, "magnetic_order": "ferromagnetic", "kind_of_order_is_decided_in_this_method": false}, "notes_on_the_results": {"notes": ["With 2% less and more volume (steps of 0.02 in ln V), and the shape and atoms relaxed, in the same magnetic order, the pressure changes by +1.79 and −1.64 GPa, which is a bulk modulus of 85.7 GPa. Each 1% of volume changes a by 0.40% and c by 0.20%.", "The r²SCAN+U gap changes by −11 meV when squeezed and by +12 meV when stretched, so dE/d ln V is 0.57 eV and dE/dP is −6.6 meV per GPa.", "The least direct gap changes by −10 meV when squeezed and by +11 meV when stretched, so its dE/d ln V is 0.54 eV and its dE/dP is −6.3 meV per GPa.", "The integral of the spin density's size, which is 0.51 μB per atom, changes by −0.04% when squeezed and by +0.04% when stretched, so d ln m/d ln V is 0.02. The net moment doesn't change.", "A slope of under 1 eV in the volume is within the method's error, so even its sign is unsure.", "The remaining notes are on the crystal's structure and ground state.", "The crystal's relaxation began in space group Fdd2 with 12 atoms in the primitive cell, and ended within 0.03 Å of the higher symmetry of space group I4_1md.", "The magnetic order is undecided, since the lowest states are too close to rank with confidence.", "The gap depends on the order: in r²SCAN+U and on the same k-points, another state, with opposed spins and no net moment, has a gap that is 0.20 eV wider."]}, "run_times": {"this_property": ["r²SCAN+U relaxation in a fixed cell, 6 runs (12 atoms, 6×6×6 k-mesh, spin-polarised): from 15 s (1 step) to 27 s (4 steps) on 16 vCPUs (AMD EPYC), summing to 2.0 min.", "r²SCAN+U single point with band energies, 3 runs (12 atoms, 6×6×6 k-mesh, spin-polarised): from 11 s (bands at 33 k-points) to 16 s (bands at 50 k-points) on 16 vCPUs, summing to 38 s.", "Together these used 42 vCPU-minutes."]}}